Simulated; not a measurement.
{"formula": "Sr3Ag", "space_group": "Pnma", "property": "magnetic moments under pressure", "method": {"name": "r²SCAN, from cells of slightly less and more volume with the shape and atoms relaxed, at 0 K", "program": "dft", "known_error": "In our tests of r²SCAN on three strongly magnetic metals, the net moment's fall with pressure was within 12% of the measured one in two of them, but three times too small in YFe₂, and in 29 crystals whose d ln m/d ln V was 1 or more, another meta-GGA found no magnetic order in half, and typically differed by a factor of two in the rest."}, "caution": "Some of these results are doubtful; see the notes after them.", "structure": {"cell": {"a": 8.416, "b": 11.013, "c": 7.422}, "sites": [["Sr", "4c", 0.0381, 0.25, 0.148], ["Sr", "8d", 0.1748, 0.0668, 0.6651], ["Ag", "4c", 0.3785, 0.25, 0.9467]], "relaxed_in": "r²SCAN", "starting_structure": "a calculated one from the Alexandria database"}, "values": {"log_moment_slope_with_log_volume": null, "hydrostatic_bulk_modulus_GPa": 16.1}, "ground_state": {"method": "r²SCAN", "program": "dft", "energy_above_hull_meV_per_atom": 0, "magnetic_order": "ferromagnetic", "kind_of_order_is_decided_in_this_method": false}, "notes_on_the_results": {"notes": ["With 2% less and more volume (steps of 0.02 in ln V), and the shape and atoms relaxed, in the same magnetic order, the pressure changes by +0.33 and −0.31 GPa, which is a bulk modulus of 16.1 GPa. Each 1% of volume changes a by 0.14%, b by 0.52% and c by 0.34%.", "The integral of the spin density's size, which is 0.29 μB per atom, changes by −0.78% when squeezed and by −0.35% when stretched. Those make no single slope, as where the spin state changes. The squeezed side alone gives a d ln m/d ln V of 0.39 and the stretched side −0.18, and neither counts as a result.", "Its elastic constants didn't settle whether the structure is mechanically stable, and these results are for it with its symmetry kept.", "The remaining notes are on the crystal's structure and ground state.", "The magnetic order is undecided, since the lowest states are too close to rank with confidence. DFT often gives a metal weak moments that the real one lacks, so this one's may not be real."]}, "run_times": {"this_property": ["r²SCAN relaxation in a fixed cell, 6 runs (16 atoms, 144 k-points, spin-polarised): from 78 s (1 step) to 5.0 min (3 steps) on 16 vCPUs, summing to 20 min."]}}